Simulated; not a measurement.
{"material": "amorphous Zr₃₆Hf₃₅Al₂₉ oxide", "nominal_atomic_percent": {"Al": 10.16, "Hf": 12.26, "O": 64.97, "Zr": 12.61}, "how_its_cells_were_made": "The learned potential PET-MAD-S 1.6 cooled 6 melts of about 98 atoms (starting temperature 4100 to 4500 K) at 91 to 98 K/ps, with its pressure corrected to DFT's, to 45% of their starting temperature, and then to 300 K in a few ps. VASP, in r²SCAN+rVV10 without spin, then relaxed each glass's atoms and volume at 0 K. Springs kept the hot anions from pairing. So fast a quench leaves more disorder than a real glass has, and the composition may really crystallise or unmix.", "cell": "Number 4 of 6. One cell's values scatter about the glass's.", "atoms_in_the_cell": {"Al": 10, "Hf": 12, "O": 65, "Zr": 13}, "structure": {"method": "A learned potential's quench, last relaxed in r²SCAN+rVV10 by our DFT code.", "cubic_cell_side_angstrom": 10.548, "positions_angstrom": {"Al": [[3.21, 0.81, 3.33], [5.35, 2.49, 1.97], [4.7, 8.78, 2.71], [6.93, 1.95, 10.33], [4.26, 5.15, 6.98], [4.6, 3.02, 9.58], [7.9, 2.18, 3.76], [2.99, 7.21, 9.02], [5.37, 8.11, 8.02], [2.08, 1.46, 8.56]], "Hf": [[6.14, 10.08, 5.28], [10.29, 6.97, 9.11], [7.42, 10.14, 2.22], [6.75, 4.87, 9.37], [4.52, 5.46, 1.36], [10.46, 1.17, 6.27], [4.14, 10.26, 0.11], [0.13, 9.58, 3.45], [2.62, 4.39, 3.95], [8.43, 9.96, 8.25], [1.73, 4.68, 10.48], [9.77, 2.47, 9.44]], "O": [[2.14, 5.56, 8.75], [2.84, 4.08, 6.64], [4.16, 7.09, 2.58], [4.16, 8.68, 9.25], [3.23, 9.22, 1.67], [6.37, 8.73, 3.57], [7.87, 3.49, 5.08], [4.83, 4.66, 8.69], [9.43, 5.76, 5.84], [0.36, 3.21, 6.02], [3.39, 3.72, 0.23], [1.14, 5.48, 4.98], [0.61, 8.89, 1.49], [5.79, 3.57, 0.51], [8.07, 8.2, 1.65], [6.44, 2.78, 8.74], [0.35, 6.24, 0.53], [6.69, 9.27, 9.0], [7.89, 0.37, 6.57], [4.06, 6.89, 7.53], [1.93, 1.17, 6.8], [0.81, 6.9, 7.27], [5.46, 1.14, 6.26], [6.84, 6.27, 5.01], [7.55, 4.72, 7.52], [8.4, 6.19, 10.23], [1.17, 2.94, 8.9], [7.35, 0.48, 4.0], [10.17, 4.94, 8.77], [10.42, 0.32, 8.32], [6.21, 2.68, 3.5], [9.04, 7.99, 7.44], [0.25, 9.83, 5.46], [9.34, 5.71, 3.01], [4.14, 5.4, 5.01], [5.39, 3.7, 6.28], [8.23, 3.51, 10.36], [6.57, 5.53, 2.55], [2.33, 0.24, 9.81], [6.19, 8.51, 6.49], [6.9, 1.38, 1.49], [5.87, 6.35, 0.19], [1.42, 8.15, 9.44], [3.12, 6.52, 0.18], [9.36, 0.11, 2.32], [5.76, 9.28, 1.14], [5.22, 1.26, 10.12], [9.31, 8.75, 9.84], [6.6, 6.84, 8.47], [8.88, 3.19, 2.57], [9.11, 2.41, 7.52], [1.44, 0.59, 3.07], [4.38, 4.0, 2.8], [4.08, 1.23, 1.88], [9.65, 1.75, 4.39], [8.22, 0.93, 9.63], [0.91, 3.43, 3.32], [2.29, 5.35, 2.17], [3.67, 2.14, 8.36], [1.34, 7.91, 3.76], [0.15, 3.59, 0.73], [9.19, 8.19, 4.27], [3.17, 2.3, 4.38], [4.31, 10.09, 4.04], [0.06, 1.19, 0.33]], "Zr": [[9.89, 4.13, 4.49], [0.01, 1.95, 2.25], [9.25, 4.94, 1.14], [2.07, 7.44, 1.82], [0.2, 7.37, 5.45], [0.96, 4.77, 7.2], [7.11, 7.88, 10.43], [5.86, 4.55, 4.3], [3.74, 2.22, 6.33], [0.51, 9.83, 10.27], [7.72, 6.58, 6.75], [7.74, 7.04, 3.33], [7.16, 2.57, 6.88]]}}, "density": {"method": "The volume that VASP's r²SCAN+rVV10 gave after the learned potential's quench.", "known_error": "It was 4% from the measured density (root mean square) in 45 oxide glasses and dense films.", "g_per_cm3": 6.56}, "thermal_conductivity": {"method": "Calculated by the harmonic theory of Allen and Feldman, in r²SCAN+rVV10 without spin, by our plane-wave PAW DFT code. That relaxed the cell's atoms again at its volume, to 0.003 eV/Å, and found its force constants by perturbation theory, at 500 eV and Γ. They were interpolated to 4×4×4 wavevectors, with the long-ranged forces of the Born charges. A mode's diffusivity sums its couplings to the others by the heat flux, and we gave that sum's delta function a Gaussian's standard deviation of 1.3 meV, which is four spacings of the lower half of the modes. The modes have Bose–Einstein statistics, and the structure is frozen at every temperature. Anharmonicity, the long free paths of sound waves, any electrons' heat and a film's interfaces are left out.", "known_error": "It usually reads low, and it failed its check on films. For about 55 bulk oxide glasses at room temperature, it gave a median 0.8 of the measured value, and 0.65 to 1.1 for eight in ten. About a quarter of those were measured as diffusivities, which we multiplied by our own heat capacities. For 19 oxide and nitride films the median was 0.8 too, but that range was 0.5 to 1.6, and it predicted the changes between one laboratory's films no better than assuming none. In–Zn and In–Ga–Zn oxides read 0.45 to 0.75, and no oxide of Hf or Zr could be checked. Other temperatures are nearly unchecked, and the cold values can be much lower still, as Si₃N₄'s was at 100 K.", "at_300_k_w_per_m_k": 0.918, "along_x_y_and_z_at_300_k_w_per_m_k": [0.901, 0.916, 0.937], "by_temperature_w_per_m_k": {"100 K": 0.395, "150 K": 0.586, "200 K": 0.733, "250 K": 0.841, "300 K": 0.918, "400 K": 1.02, "500 K": 1.07, "600 K": 1.1}}, "dielectric_response": {"method": "Perturbation theory in r²SCAN+rVV10 by our DFT code, on a shifted 2×2×2 mesh, with the ions' part from the harmonic modes at Γ. One soft mode can dominate that part in a cell.", "known_error": "These weren't themselves checked against measurements. In 356 oxide cells both constants were a median 2% above those of a method in VASP, whose static constant erred by about 25% against measured oxides. That one was 1.6 to 1.8 times too high for five of nine films with much La or Zr, and only 0.4 to 0.6 of the four highest measured constants, those of Nb₂O₅, SrTa₂O₆, LaLuO₃ and a bismuth borate.", "electronic_dielectric_constant": 4.19, "static_dielectric_constant": 20.7, "mean_born_charges_e": {"Al": 3.1, "Hf": 4.9, "O": -2.39, "Zr": 5.04}}, "run_times": ["r²SCAN+rVV10 relaxation, perturbation theory with a field and Allen–Feldman sums in our DFT code (100 atoms): 749 s on 16 vCPUs (AMD EPYC)."]}